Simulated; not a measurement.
{"formula": "Ba3Pt2Au4", "space_group": "C2/m", "property": "optical response and colour of a metal", "method": {"name": "r²SCAN", "program": "dft", "known_error": "In our tests on 21 metals, its reflectance near 633 nm missed the measured one by 4 percentage points in the median, but by 19 to 28 in copper, TiN and AuAl₂, and in an earlier test by 38 in VN."}, "notes": ["The spectrum is that of independent particles, without local fields or spin–orbit coupling. The free electrons' damping isn't calculated, but taken as 0.1 eV. The transitions between bands are smeared by 0.1 eV, and their lifetimes, which would smooth peaks and dips, are left out.", "A reflectance is a flat surface's at normal incidence, and the colour is that of its mirror reflection in daylight. They and ε are means over polarisations. The film is free-standing and has that mean ε, and the sunlight is AM1.5G. The sphere is far smaller than the wavelength, and a value for a range is a mean over photon energy.", "r²SCAN puts the filled d bands of Au too high, so any transitions from them begin too low, in a true metal by some tenths of an eV.", "The lowest plasmon is taken as the first energy at which ε₁ rises through zero with an ε₂ under 2, or under 5 if that zero is sharp. The strongest peak of energy loss can lie far higher. Over 8 eV ε₁ often grazes zero, so the plasmon can be many eV wide, and another zero could have counted. Its energy hasn't been tested against measurement."], "values": {"unscreened_plasma_energy_of_free_electrons_eV": 3.74, "least_unscreened_plasma_energy_over_polarisations_eV": 2.37, "polarisation_of_plasmon_and_onset": "in the direction in which the crystal conducts best", "lowest_plasmon_eV": 20.53, "interband_onset_eV": null, "reflectance_percent": {"450 nm": 42, "550 nm": 37, "633 nm": 37, "650 nm": 37}, "permittivity_at_633_nm": {"ε1": 5.5, "ε2": 9.3}, "interband_ε2": {"0.5 eV": 8.1, "0.75 eV": 3.8, "1 eV": 4.9, "1.25 eV": 7.6, "1.5 eV": 12, "2 eV": 9.2, "3 eV": 11, "5 eV": 5.0}, "colour_CIELAB": {"L*": 68, "a*": 1, "b*": -4, "C*": 4}, "sunlight_absorbed_by_an_opaque_piece_percent": 59, "daylight_through_a_10_nm_film_percent": 39, "width_of_hyperbolic_range_eV": 0.0, "absorption_of_a_small_sphere_in_water_um2_per_um3": {"400 to 700 nm": 14, "700 to 1350 nm": 7.2}, "mean_interband_ε2_from_800_to_2500_nm": 6.7}, "structure": {"cell": {"a": 11.842, "b": 4.726, "c": 9.188, "beta": 105.64}, "sites": [["Ba", "2a", 0, 0, 0], ["Ba", "4i", 0.3298, 0, 0.34], ["Pt", "4i", 0.3936, 0, 0.7205], ["Au", "4i", 0.0522, 0, 0.3822], ["Au", "4i", 0.279, 0, 0.938]], "relaxed_in": "r²SCAN", "starting_structure": "a calculated one from the Alexandria database"}, "ground_state": {"method": "r²SCAN", "program": "dft", "energy_above_hull_meV_per_atom": 54, "magnetic_order": "none"}, "notes_on_the_results": {"notes": ["The free electrons' plasma energy is 3.74 eV (4.4 at 31° from c, 4.2 along b and 2.4 at 47° from a). The plasmon is given for light polarised in the direction in which the crystal conducts best. That polarisation's ε₁ first rises through zero at 1.06 eV, but with an ε₂ of 8.0 that is too damped to count as a plasmon. The lowest zero that is sharp, or has little loss, is the plasmon at 20.53 eV.", "Up to 8 eV, the mean ε₂ of the transitions between bands has local peaks of 12 at 1.5 eV and 12 at 2.7 eV. For light polarised in the direction in which the crystal conducts best, the ε₂ of the transitions between bands is already over 1 at 0.3 eV, the lowest energy that is looked at, so no onset is given. A clear window, in which it stays under 1 just above the plasmon, is looked for only where the plasmon lies under 5 eV.", "At 633 nm, by axis, ε is 2.1 + 13i along b, 4.3 + 11i at 28° from c and 10 + 3.9i at 44° from a. Depending on the polarisation, the reflectance runs from 29 to 44%, a contrast of 15 points.", "Between 0.5 and 5 eV, a small sphere of it in water absorbs with its most prominent peak at 0.95 eV, where its cross-section for each volume is 11 μm² per μm³ and ε is −5.1 + 7.6i for the polarisation that absorbs most. By 5 eV that cross-section has risen further, to 91. The sphere's plasmon needs ε₁ near −3.5 and a small ε₂.", "From 2.76 eV to 5.95 eV, ε₁ is negative for one polarisation and positive for another, and that is the widest of several such stretches. But to count as hyperbolic it has to be larger in size than ε₂ in both, and no such range is 0.05 eV wide. Within that stretch it comes nearest at 5.36 eV, where ε is −1.6 + 3.7i along b and 2.4 + 5.4i at 42° from a."]}, "run_times": {"this_property": ["r²SCAN single point with independent-particle optics (9 atoms, 240 k-points, 165 bands, k·p interpolation between the k-points): 3.0 min on 4 vCPUs (AMD EPYC)."]}}